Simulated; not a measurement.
{"formula": "C14H15N3OS", "space_group": "P2_1", "property": "band gap", "method": {"name": "HSE06, without phonons or spin–orbit coupling, but for the values that name the coupling", "program": "dft", "known_error": ""}, "notes": ["Coordinates of k are in the reciprocal axes of the conventional cell."], "structure": {"cell": {"a": 6.243, "b": 7.314, "c": 13.79, "beta": 102.28}, "sites": [["C", "2a", 0.0276, 0, 0.2169], ["C", "2a", 0.0365, 0.8807, 0.3814], ["C", "2a", 0.032, 0.0067, 0.4687], ["C", "2a", 0.1428, 0.0539, 0.139], ["C", "2a", 0.2165, 0.1774, 0.9826], ["C", "2a", 0.2426, 0.9488, 0.6801], ["C", "2a", 0.3297, 0.5492, 0.2671], ["C", "2a", 0.3469, 0.007, 0.1244], ["C", "2a", 0.3541, 0.0285, 0.6114], ["C", "2a", 0.3551, 0.9213, 0.7765], ["C", "2a", 0.3666, 0.0332, 0.3536], ["C", "2a", 0.3649, 0.1515, 0.4449], ["C", "2a", 0.3889, 0.0779, 0.0352], ["C", "2a", 0.4252, 0.4723, 0.1951], ["H", "2a", 0.0465, 0.4382, 0.4782], ["H", "2a", 0.0673, 0.6276, 0.5587], ["H", "2a", 0.0713, 0.9115, 0.6595], ["H", "2a", 0.1291, 0.7565, 0.4076], ["H", "2a", 0.1289, 0.345, 0.6571], ["H", "2a", 0.1586, 0.5916, 0.2489], ["H", "2a", 0.2075, 0.2523, 0.9141], ["H", "2a", 0.2721, 0.8596, 0.8299], ["H", "2a", 0.282, 0.2808, 0.4202], ["H", "2a", 0.3314, 0.4512, 0.1205], ["H", "2a", 0.429, 0.1142, 0.2994], ["H", "2a", 0.4633, 0.9243, 0.1751], ["H", "2a", 0.4733, 0.9143, 0.3745], ["H", "2a", 0.4679, 0.6825, 0.5172], ["H", "2a", 0.4583, 0.5577, 0.9882], ["O", "2a", 0.1735, 0.4769, 0.8043], ["N", "2a", 0.1455, 0.9694, 0.3106], ["N", "2a", 0.253, 0.063, 0.5144], ["N", "2a", 0.4337, 0.5765, 0.3611], ["S", "2a", -0.001, 0.6819, 0.9593]], "relaxed_in": "r²SCAN+rVV10", "starting_structure": "a measured one from the Crystallography Open Database"}, "values": {"band_gap_eV": 3.7, "gap_type": "indirect, but nearly direct", "valence_top_at": "zone-boundary point k = (0.5, 0, 0)", "conduction_bottom_at": "Γ", "least_direct_gap_eV": 3.72, "least_direct_gap_at": "Γ", "band_gap_with_spin_orbit_eV": 3.7}, "ground_state": {"method": "r²SCAN+rVV10", "program": "dft", "energy_above_hull_meV_per_atom": 205, "band_gap_eV": 2.92, "magnetic_order": "none"}, "notes_on_the_results": {"notes": ["Spin–orbit coupling doesn't change the gap in r²SCAN on this structure, and so is taken not to change HSE06's."]}, "run_times": {"this_property": ["HSE06 single point with band energies (68 atoms, 16 k-points, bands at 4 k-points): 42 s on 32 vCPUs (Intel Xeon).", "r²SCAN single point, 2 runs (68 atoms): 9 s (16 k-points) and 41 s (75 k-points) on 16 vCPUs.", "r²SCAN single point with band energies, 2 runs (68 atoms, 16 k-points): 23 s (bands at 16 k-points) and 79 s (bands at 56 k-points) on 16 vCPUs (Intel Xeon).", "r²SCAN+SOC single point with band energies (68 atoms, 16 k-points, with a search for the band edges over many further k-points): 98 s on 16 vCPUs (AMD EPYC).", "Together these used 89 vCPU-minutes.", "Of these, the runs added for a study of the band edges with spin–orbit coupling (methods run: r²SCAN, r²SCAN+SOC) used 67 vCPU-minutes.", "A calculation may also rest on runs that weren't added for it."]}}